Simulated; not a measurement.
{"step": "SiHF* → SiH* + F*", "face": "tetragonal MoSi₂(110)", "about": "Part of a network of reactions for the thermal atomic layer deposition of MoSi2 on itself. The slab was cut from the crystal at rev-vdW-DF2's lattice (a = 3.215, c = 7.867 Å), and is 6.8 Å thick, with its lowest 50% of atoms held and Mo and Si outermost. In rev-vdW-DF2 its surface energy is 8% above that of the lowest face that was tried, (112), at chemical potentials midway between those of the film's equilibria with its two neighbouring solids. In rev-vdW-DF2's tests of this slab with Cl, CO and an adatom, a finer k-mesh than the energies' moved an energy of adsorption by up to 0.005 eV (0.2%), a wider cell (where the site was the same) by 0.007 eV (0.3%), and more held layers by 0.04 eV (2.1%), where the percentages are of those energies' mean size. The film is taken to be this form of the crystal, though it may grow in another, or be amorphous.", "method": "Plane-wave PAW DFT in our DFT code. rev-vdW-DF2 made the structures and vibrations, from starts that learned potentials proposed, and r²SCAN+rVV10, optB88-vdW and RPBE are single points on those structures. optB88-vdW is close kin to rev-vdW-DF2, so their agreement shows little, and RPBE has no dispersion, so it binds large fragments too weakly. A star marks what is adsorbed. Each fragment is alone in its cell on a clean face, where a film that grows is crowded and rough. Energies are electronic, with no zero-point energy unless they say so. The slab is Mo28Si56, with its lowest 42 atoms held, in a cell of 1.25 nm² by 22.5 Å, with a dipole correction. Its k-mesh is 2×2 shifted for structures and 3×3 for energies, which are extrapolated from a Gaussian smearing of 0.2 eV. Each energy had a search for lower electronic states. rev-vdW-DF2's also tested for a magnet, and the other methods have spin only where it found one. Wavenumbers are with the slab held still, so by the reduced mass the stretch of a bond to one of its atoms is too low, by up to about half where that atom is much the lighter. Reactants and products are each at their lowest found, and apart, from runs that aren't among those timed here. Atoms count as bonded within 1.22 times the sum of their covalent radii plus 0.1 Å, and hollows of different stacking aren't told apart.", "search": "The learned potential PET-MAD began 18 scans and 40 guesses with the bonds half made, and refined the lowest, which it also tried at 24 other places. Another learned potential climbed from 32 copies of the lowest tops. DFT tried 2 of the lowest paths, and a lower one may exist. Moves between sites and conformers are taken to be faster than the step. One calculator jumped between all these structures, which is the likely cause of any warning on its trajectory's energy.", "known_errors": ["Against 15 barriers of small molecules on Ru, Rh, Ir and NiAl, derived from measurements (three are those of functionals that match molecular beams, one of them RPBE), the mean absolute error was 0.41 eV (46% of the mean size) in rev-vdW-DF2, 0.50 (55%) in r²SCAN+rVV10, 0.35 (39%) in optB88-vdW and 0.16 (18%) in RPBE. On average rev-vdW-DF2 put the 7 from the gas 0.56 eV (77%) too low, the 5 splittings on the surface 0.29 eV (31%) too low and the 3 recombinations 0.28 eV (22%) too high. In rev-vdW-DF2, 29 differences between them of over 0.2 eV (0.87 on average) were 58% off, and 86% had the right sign. So rev-vdW-DF2 missed our pass mark (0.2 eV and 25%, with differences under 50% off and 85% right in sign). RPBE met it. Trends between faces are barely tested. No measured case had a halogen, a precursor or a large ligand, or was on Mo or a silicide.", "A random 162 steps were searched again on PET-MAD alone, about three times as hard and from another seed. In rev-vdW-DF2 its top was over 0.1 eV lower (about 14% of a typical barrier) in 24, and that much higher in 11. Only 10 of the lower ones were converged saddles that lead to the products, and those were at most 0.5 eV lower.", "As a test of the program alone, VASP made r²SCAN+rVV10 single points on the same structures for 1099 steps of smaller fragments without spin. Its barriers differed from our DFT code's by a mean 0.004 eV (0.6% of their mean size), and by at most 0.03."], "outcome": "The top is a saddle that was converged on DFT's forces, with a negative curvature along its mode. DFT relaxations from its two sides gave the structures before and after it. Those could stop at 0.05 eV/Å, so either may be a shelf and no true minimum.", "top_above_the_reactants_eV": {"rev-vdW-DF2": 0.82, "r²SCAN+rVV10": 0.9, "optB88-vdW": 0.77, "RPBE": 0.87, "range": "0.13 eV, 15% of their mean size (0.13 eV without RPBE)"}, "reaction_energy_eV": {"rev-vdW-DF2": 0.29, "r²SCAN+rVV10": 0.33, "optB88-vdW": 0.24, "RPBE": 0.3, "range": "0.09 eV, 31% of their mean size (0.09 eV without RPBE)", "signs": "agree"}, "rates": {"about": "By transition-state theory, at kT/h over the highest in free energy of the top and the two sides, with no tunnelling, diffusion or count of equivalent paths. Where two fragments meet, a constant is per site, and is to be multiplied by both coverages. The adsorbate's atoms vibrate harmonically on a rigid slab, with imaginary modes and those under 50 cm⁻¹ raised to that, which understates the entropy of what is loosely bound.", "°C": [200, 300, 400], "forward": {"rev-vdW-DF2_zero_point_change_to_the_top_eV": -0.01, "rev-vdW-DF2_prefactor_over_the_top_at_300_°C_per_s": "6.7e+12", "log10_rate_constant_per_s": {"rev-vdW-DF2": [4.2, 5.7, 6.8], "r²SCAN+rVV10": [3.4, 5.0, 6.2], "optB88-vdW": [4.7, 6.2, 7.2], "RPBE": [3.6, 5.3, 6.4], "range": [1.3, 1.2, 1.0], "range_without_RPBE": [1.3, 1.2, 1.0]}}, "backward": {"rev-vdW-DF2_zero_point_change_to_the_top_eV": 0.0, "rev-vdW-DF2_prefactor_over_the_top_at_300_°C_per_s": "2.8e+12", "log10_rate_constant_per_s": {"rev-vdW-DF2": [6.8, 7.8, 8.5], "r²SCAN+rVV10": [6.4, 7.5, 8.2], "optB88-vdW": [6.7, 7.7, 8.5], "RPBE": [6.3, 7.4, 8.2], "range": [0.5, 0.4, 0.3], "range_without_RPBE": [0.4, 0.3, 0.3]}}}, "in_rev-vdW-DF2": {"apart": {"SiHF*": "Si to 2 Mo and 2 Si; H to 1 Mo", "F*": "F to 1 Mo", "SiH*": "Si to 2 Mo and 2 Si"}, "along_the_path": {"before": {"eV_against_the_top_on_the_structures_mesh": -0.39, "parting_F1–Si2_Å": 1.7, "bonded": "F to 1 Mo; Si to 1 Mo and 2 Si"}, "top": {"eV_against_the_top_on_the_structures_mesh": 0.0, "parting_F1–Si2_Å": 2.3, "bonded": "F to 1 Mo; Si to 2 Mo and 2 Si"}, "after": {"eV_against_the_top_on_the_structures_mesh": -0.23, "parting_F1–Si2_Å": 3.17, "bonded": "F to 1 Mo; Si to 1 Mo and 2 Si"}}, "at_the_top": {"bonds_to_the_slab_Å": {"F1–Mo(s)": [2.08], "Si2–Si(s)": [2.25, 2.25], "Si2–Mo(s)": [2.82, 2.94]}, "own_bonds_Å": {"Si2–H3": 1.49}, "bader_charge_e": -0.75, "bader_charges_e": {"F1": -0.73, "Si2": 0.56, "H3": -0.58}, "work_function_eV": {"clean": 4.45, "with_it": 4.69}, "d_band_centre_of_the_bonded_atoms_when_clean_eV": -0.11, "largest_move_of_a_slab_atom_Å": 0.22, "wavenumbers_cm-1": "196i 93 118 290 367 396 434 606 2139", "structure_Å": "F1 0.00 0.00 2.11; Si2 -0.44 -2.23 1.72; H3 -0.46 -2.27 3.21; Mo(s) -0.01 0.00 0.03; Si(s) 0.99 -2.60 0.02; Si(s) -1.91 -2.04 0.02; Mo(s) -0.88 -4.52 -0.07"}}, "run_times": ["a search for a fragment's poses with the learned potential PET-MAD (87 atoms): 181 s on 16 vCPUs (Intel Xeon).", "a search for a step's saddles with the learned potential PET-MAD (87 atoms): 887 s on 16 vCPUs (AMD EPYC).", "rev-vdW-DF2 search for a saddle and its ends in our DFT code, with the learned potential PET-MAD choosing the steps (87 atoms): 877 s on 16 vCPUs (AMD EPYC).", "rev-vdW-DF2 relaxation of a slab in our DFT code (84 atoms): 23 s on 16 vCPUs (AMD EPYC).", "rev-vdW-DF2 single point on a slab in our DFT code, with a search for lower electronic states, 3 runs (84 to 87 atoms): 35 to 324 s each on 16 vCPUs (AMD EPYC, Intel Xeon).", "r²SCAN+rVV10 single point on a slab in our DFT code, with a search for lower electronic states, 2 runs (84 to 87 atoms): 251 to 269 s each on 16 vCPUs (AMD EPYC, Intel Xeon).", "optB88-vdW single point on a slab in our DFT code, with a search for lower electronic states, 2 runs (84 to 87 atoms): 63 to 204 s each on 16 vCPUs (Intel Xeon).", "RPBE single point on a slab in our DFT code, with a search for lower electronic states, 2 runs (84 to 87 atoms): 24 to 101 s each on 16 vCPUs (AMD EPYC, Intel Xeon).", "searches for saddles and their ends with a learned potential, and not DFT (87 atoms): 14 s on one shared H100.", "rev-vdW-DF2 force constants of an adsorbate by finite differences in our DFT code (87 atoms): 328 s on 16 vCPUs (Intel Xeon)."]}